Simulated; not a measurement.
{"formula": "C18H20N2", "space_group": "P2_1/c", "property": "effective masses", "method": {"name": "r²SCAN+rVV10 without spin–orbit coupling or phonons, as the bare bands' conductivity masses, averaged over each edge's carriers at 300 K", "program": "The DFT code and BoltzTraP2 26.3.1"}, "notes": ["A carrier's mass is the harmonic mean over directions.", "The distance to the next band is the least at one k-point, among the states within 0.1 eV of the edge.", "Coordinates of k are in the reciprocal axes of the conventional cell.", "The remaining notes are on the crystal's structure and ground state.", "In a crystal of molecules, the gap in r²SCAN+rVV10 was typically 35 to 45% narrower than by G₀W₀ in our tests."], "values": {"electron_mass_mₑ": 3.3, "electron_masses_by_direction_mₑ": {"at 4° from the normal to the bc plane": 1.4, "at 4° from c": 9.6, "along b": 14}, "electron_density_of_states_mass_mₑ": 5.6, "effective_density_of_conduction_states_at_300_K_per_cm3": 3.3e+20, "conduction_bottom_at": "near k = (0.46, 0, −0.29)", "distance_to_the_next_conduction_band_eV": 0.0, "hole_mass_mₑ": 4.7, "hole_masses_by_direction_mₑ": {"at 10° from the normal to the ab plane": 3.3, "along b": 3.8, "at 10° from a": 14}, "hole_density_of_states_mass_mₑ": 6.0, "effective_density_of_valence_states_at_300_K_per_cm3": 3.7e+20, "valence_top_at": "near k = (0.14, 0, −0.13)", "distance_to_the_next_valence_band_eV": 0.0}, "structure": {"cell": {"a": 5.337, "b": 13.96, "c": 9.527, "beta": 105.42}, "sites": [["C", "4e", 0.0043, 0.1133, 0.1165], ["C", "4e", 0.0771, 0.0399, 0.2334], ["C", "4e", 0.1175, 0.0378, 0.7664], ["C", "4e", 0.1127, 0.2448, 0.4981], ["C", "4e", 0.1363, 0.7436, 0.0967], ["C", "4e", 0.1816, 0.1847, 0.1038], ["C", "4e", 0.2433, 0.6147, 0.4809], ["C", "4e", 0.3134, 0.6858, 0.5862], ["C", "4e", 0.3781, 0.5185, 0.9456], ["H", "4e", 0.0466, 0.0899, 0.6802], ["H", "4e", 0.1621, 0.0758, 0.8704], ["H", "4e", 0.1909, 0.688, 0.1785], ["H", "4e", 0.2526, 0.191, 0.4869], ["H", "4e", 0.2266, 0.5306, 1.0022], ["H", "4e", 0.3001, 0.0072, 0.7549], ["H", "4e", 0.3741, 0.1829, 0.1783], ["H", "4e", 0.3853, 0.561, 0.4733], ["H", "4e", 0.4184, 0.5891, 0.9053], ["H", "4e", 0.5078, 0.6863, 0.6591], ["N", "4e", 0.2983, 0.0488, 0.3264]], "relaxed_in": "r²SCAN+rVV10", "starting_structure": "a measured one from the Crystallography Open Database"}, "ground_state": {"method": "r²SCAN+rVV10", "program": "dft", "energy_above_hull_meV_per_atom": 158, "magnetic_order": "none"}, "notes_on_the_results": {"notes": ["The remaining notes are on the crystal's structure and ground state.", "Its volume ends 6% smaller than in the measured structure from which it began. The calculation leaves out thermal and zero-point expansion."], "on_the_method": {"known_error": "We have no test on crystals of molecules or on bands as narrow as its electrons' and holes', whose masses depend strongly on the functional, and whose real carriers often hop as small polarons."}}, "run_times": {"this_property": ["r²SCAN+rVV10 single point with band energies, 6 runs (80 atoms, 16 k-points): from 6 s (bands at 2 k-points) to 1.8 min (bands at 252 k-points) on 16 vCPUs, summing to 5.4 min.", "BoltzTraP2, band interpolation and Boltzmann transport (80 atoms, 13 bands, 517 irreducible k-points): 6 s on 4 vCPUs (AMD EPYC).", "Together these used 86 vCPU-minutes."]}}